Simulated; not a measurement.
{"formula": "KAlP4O12", "space_group": "C2/m", "property": "refractive index and optical absorption", "method": {"name": "r²SCAN by independent particles, moved to HSE06's gap, without excitons, local fields, phonons or spin–orbit coupling", "program": "dft", "known_error": "In our tests on 54 crystals with direct gaps over 1.2 eV, it missed the refractive index measured below the gap by 3% on average, while Abbe numbers were about a quarter too high, and absorption near the edge was often only half the measured."}, "notes": ["The onsets share the error of HSE06's gap. In our tests on 19 crystals other than halides to which it gave over 6 eV, HSE06 missed the measured gap, mostly an edge of absorption, by 0.65 eV on average, and was usually too narrow.", "The remaining notes are on the crystal's structure and ground state.", "The gap in r²SCAN is typically 20 to 30% too narrow, by our tests."], "structure": {"cell": {"a": 16.679, "b": 12.236, "c": 5.076, "beta": 100.49}, "sites": [["K", "4i", 0.0914, 0, 0.749], ["Al", "4e", 0.25, 0.25, 0], ["P", "8j", 0.0779, 0.2237, 0.1644], ["P", "8j", 0.1907, 0.3787, 0.4703], ["O", "4g", 0, 0.2862, 0], ["O", "4i", 0.3393, 0, 0.6005], ["O", "8j", 0.0546, 0.1224, 0.2854], ["O", "8j", 0.1073, 0.3155, 0.3885], ["O", "8j", 0.1405, 0.2168, 0.9858], ["O", "8j", 0.2198, 0.37, 0.7644], ["O", "8j", 0.2498, 0.3459, 0.2949]], "relaxed_in": "r²SCAN", "starting_structure": "a measured one from the Crystallography Open Database"}, "values": {"refractive_index_at_long_wavelengths": 1.51, "electronic_permittivity": 2.29, "refractive_index_at_589_nm": 1.52, "refractive_index_at_589_nm_by_polarisation": {"at 36° from a": 1.51, "along b": 1.52, "at 25° from c": 1.53}, "birefringence_at_long_wavelengths": 0.013, "birefringence_at_589_nm": 0.013, "abbe_number": 87, "onset_of_direct_absorption_at_1_per_μm_eV": 8.24, "onset_above_band_gap_eV": 0.98, "onset_of_direct_absorption_at_10_per_μm_eV": 9.37, "direct_absorption_at_589_nm_per_μm": 0, "efficiency_of_an_ideal_solar_cell_0.5_μm_thick_by_direct_absorption_percent": 0.0}, "ground_state": {"method": "r²SCAN", "program": "dft", "energy_above_hull_meV_per_atom": 0, "magnetic_order": "none"}, "notes_on_the_results": {"notes": ["Every transition is moved up by 1.10 eV, which makes the least direct gap 7.26 eV, as in HSE06. That is also its band gap.", "The transition across r²SCAN's least direct gap, at Γ, is forbidden or nearly so: its Kane energy 2|p|²/m is under 0.01 eV. The first transition at that point whose mean Kane energy is 1 eV or more lies 1.68 eV higher.", "Direct absorption that is under 1 per μm, but can still matter in a thick piece, begins at the least direct gap of 7.26 eV.", "Some polarisation reaches 1 per μm at 8.03 eV, and at 8.54 eV all of them do, a spread of 0.51 eV. The first polarisation lies at 24° from c and the last along b, 90° apart.", "Up to 14 eV, the mean ε₂, smoothed, has a peak of 2.9 at 11.7 eV."]}, "run_times": {"this_property": ["HSE06 single point with band energies (36 atoms, 12 k-points, bands at 4 k-points): 35 s on 16 vCPUs (AMD EPYC).", "r²SCAN single point with independent-particle optics, 2 runs (36 atoms, 36 k-points): 18 s (1 k-point for the optics, 75 empty bands) and 4.2 min (116 empty bands) on 16 vCPUs (AMD EPYC).", "Together these used 81 vCPU-minutes."]}}